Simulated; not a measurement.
{"formula": "CuGeO3", "space_group": "Pmma", "property": "magnetic ground state among collinear orders", "method": {"name": "r²SCAN", "program": "dft", "known_error": "On insulators without a U in our tests, it told rightly whether a magnet has a net moment or is an antiferromagnet in 124 of 135, missed measured ordered moments by 0.4 μB on average, and gave an order to 9 of 22 that really have none. Its competing phases and elements may have used any of our builds. Put on one zero, their energies agreed within 0.13 meV per atom in nine of ten, but about one magnetic run in fifty ended in another state."}, "notes": ["The moments are spins alone, and a site's is that within a sphere whose radius is about 0.4 of its atom's shortest bond."], "caution": "Some of these results are doubtful; see the notes after them.", "structure": {"cell": {"a": 8.505, "b": 2.949, "c": 4.845}, "sites": [["Cu", "2a", 0, 0, 0], ["Ge", "2f", 0.25, 0.5, 0.4207], ["O", "2e", 0.25, 0, 0.6258], ["O", "4j", 0.0818, 0.5, 0.2136]], "relaxed_in": "r²SCAN", "starting_structure": "a calculated one from the Open Quantum Materials Database"}, "values": {"magnetic_order": "antiferromagnetic", "kind_of_order_is_decided_in_this_method": true, "net_moment_μB_per_formula_unit": 0.0, "site_moments_μB": {"Cu": [0.69, -0.69]}, "list_of_orders": [{"order": "the ground state's order (spins opposed in all of the Cu–Cu pairs at 2.94 Å, all at 4.22 Å and none at 4.87 Å)", "energy_meV_per_magnetic_atom": -24}, {"order": "spins opposed in all of the Cu–Cu pairs at 2.94 Å, all at 4.22 Å and all at 4.87 Å", "energy_meV_per_magnetic_atom": -24}, {"order": "spins opposed in all of the Cu–Cu pairs at 2.94 Å, half at 4.22 Å and all at 4.87 Å", "energy_meV_per_magnetic_atom": -23}, {"order": "spins opposed in all of the Cu–Cu pairs at 2.94 Å, half at 4.22 Å and none at 4.87 Å", "energy_meV_per_magnetic_atom": -23}, {"order": "parallel spins", "energy_meV_per_magnetic_atom": 0}]}, "measured": ["Measurements find no magnetic order, by magnetic susceptibility, on a single crystal (with a spin-Peierls singlet ground state; Chen et al., Nature Communications, 2021)."], "ground_state": {"method": "r²SCAN", "program": "dft", "energy_above_hull_meV_per_atom": 36}, "notes_on_the_results": {"notes": ["By their coarse meshes of k-points, the list's energies can be several meV off.", "The crystal's relaxation began in space group P2_1/c with 20 atoms in the primitive cell, and ended within 0.03 Å of the higher symmetry of space group Pmma.", "Spins are opposed in all of the Cu–Cu pairs at 2.95 Å and in all at 4.25 Å. The spins form alternating (210) layers, 2.4 Å apart.", "This is the lowest state found from 25 collinear starts. The list's distances and energies, per Cu, are from rougher runs with fewer k-points, on the structure relaxed from parallel spins. With the two compared states relaxed and with the full k-points, this state lies 26 meV per Cu below parallel spins. The list leaves out further states, from −23 up.", "Without a U, the gap in r²SCAN of a compound with moments on an open d shell can be several times too narrow."]}}